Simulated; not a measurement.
{"material": "amorphous SiO₂/largely crystalline HfO₂ with an oxide layer of Pb", "family": "dipole layers between amorphous silica and largely crystalline hafnia", "design": {"dopant": "Pb", "codopant": null, "share": 50}, "added_cations_1e14_per_cm2": {"Pb": 7.26}, "method": "Learned potentials made this structure. NEP89 quenched the two films, and PET-MAD relaxed them, and then, with every mass set to 25 u, melted the middle of the stack at 5000 K, held it at 3200 K for 4.5 ps, cooled it to 1400 K in 9 ps and then to 100 K, and relaxed it. r²SCAN at 500 eV (PAW, Γ point, dipole correction) then relaxed it for up to 12 steps, towards 0.12 eV/Å. Atoms tagged 0 stayed where the potentials put them, and those tagged 2 moved as one body. The undoped stacks' and crystalline oxides' values were calculated beforehand in the DFT code, with the same PAW files. A threshold shift is the vacuum step of a blank, which is the same stack with a layer of HfO₂, less this stack's.", "check_against_measurements": "This method missed its check: for six elements, differences between mean shifts were 0.32 V off, where 0.25 was allowed and predicting no change gives 0.44. That supports a large change's direction, and not its size. The other quantities are unchecked. No measured shift was compared for Pb.", "limits": "There is no silicon channel, gate metal or fixed charge, and the layer was put at the interface by hand. The potentials have no explicit long-range electrostatics. PET-MAD's energies favour large dipoles more than r²SCAN's do, so it probably exaggerates differences between layers. The slab's free faces can set its gap. The melt's height is fixed by an assumed volume for each oxide, which the added thickness mostly repeats.", "note": "This is one small glass. Its step scatters from glass to glass by 0.6 to 1.2 V, depending on the layer, so only the mean of many is a prediction. A state's shares are as the DFT code divides it among the atoms, and another division would give other shares.", "zero_of_the_shifts": "The blank only adds HfO₂ to HfO₂, which should shift nothing, yet its vacuum step lies 0.26 ± 0.05 V from that of the stack with no layer, for an unknown cause. So the zero of these shifts is unsure by about that much, and those from the blank were mostly more negative than the measured ones.", "threshold_shift_of_all_cells_V": {"mean": -0.876, "standard_error": 0.071, "cells": 128, "mean_from_the_stack_with_no_layer": -0.611}, "r2SCAN": {"vacuum_step_hafnia_less_silica_eV": -1.602, "slab_gap_eV": 3.318, "highest_filled_state_shares": {"O": 0.71, "Si": 0.03, "Hf": 0.0, "Pb": 0.26}, "lowest_empty_state_shares": {"O": 0.42, "Si": 0.02, "Hf": 0.06, "Pb": 0.5}, "threshold_shift_V": -0.073, "largest_force_left_eV_per_angstrom": 0.095, "dopants": {"Pb": {"effective_coordination_number": 3.43, "oxygen_bond_angstrom": 2.352, "share_of_its_oxygens_on_Si": 0.48, "share_of_its_oxygens_on_Hf": 0.62}}, "Si_O_Si_bridges": 41, "oxygens_on_one_Si": 14, "O_O_bonds": 0}, "structure_from_the_learned_potentials": {"cell_angstrom": [10.5, 10.5, 30.0], "elements": "O O O Si O O O Si Si Si O O O O Si O O O O O O O O O O Si Si O O O Si Si O Si O O Si O O O Si Si Si O Si O O Si O O O O O O O O Si O Si O O Si Si O Si O Si Si O Si O O O Hf O O Hf O O Hf O O O Hf O O Hf Hf Hf O O Hf Hf O O O Hf Hf O O O O O O O Hf O Hf Hf Hf O O O O O O O Hf O O Hf O O Hf O Hf O O O Hf Hf O Hf O O O O O O O O Hf Hf O O O O O Pb Pb Pb O Pb Pb O O Pb O Pb Pb", "tags": "1001110110101101100000101001101011100010000010100111001000101100001101112212211111121222211122112122221221111212122211112211211111112121122221211111111111111111", "positions_angstrom": [[6.105, 8.756, 12.423], [8.244, 7.063, 5.307], [1.873, 1.411, 7.126], [2.146, 4.629, 10.906], [1.778, 5.36, 12.35], [2.46, 6.013, 10.15], [1.326, 9.439, 7.395], [7.322, 6.094, 11.091], [10.164, 2.852, 9.74], [7.905, 9.722, 8.602], [1.947, 2.949, 16.871], [9.821, 8.393, 6.585], [7.823, 4.867, 12.011], [9.774, 1.645, 13.346], [4.308, 3.884, 6.515], [0.561, 10.47, 11.617], [5.928, 3.155, 10.056], [9.495, 9.501, 8.932], [7.973, 9.884, 5.392], [5.726, 4.216, 5.792], [7.394, 2.097, 5.659], [3.8, 10.243, 7.62], [8.455, 10.154, 12.101], [7.485, 3.846, 7.709], [7.432, 5.886, 9.485], [7.238, 3.66, 6.096], [0.405, 1.994, 6.876], [1.015, 3.525, 10.457], [5.023, 2.756, 13.29], [1.698, 5.361, 7.862], [5.349, 7.278, 12.686], [2.68, 9.256, 8.243], [0.347, 4.416, 15.454], [1.965, 9.674, 11.384], [9.477, 1.801, 10.753], [7.784, 0.582, 7.722], [1.443, 4.853, 6.332], [3.001, 4.612, 5.821], [3.517, 3.784, 10.764], [8.394, 4.509, 5.317], [8.338, 4.94, 8.566], [3.43, 1.327, 7.516], [1.965, 6.646, 8.801], [0.536, 7.417, 8.858], [7.456, 9.018, 11.49], [4.382, 4.26, 8.119], [9.295, 4.188, 9.605], [0.031, 8.687, 7.988], [7.431, 8.528, 7.564], [2.345, 9.645, 9.788], [5.738, 6.39, 11.383], [3.118, 10.412, 12.217], [0.649, 3.451, 6.239], [0.347, 5.81, 5.528], [7.084, 9.612, 9.993], [4.195, 2.248, 6.428], [9.213, 5.822, 5.843], [9.158, 5.789, 7.47], [1.894, 4.331, 16.009], [9.852, 1.128, 5.995], [3.741, 7.243, 12.849], [9.706, 0.743, 12.021], [8.248, 0.815, 6.168], [3.086, 7.684, 8.183], [8.273, 8.459, 6.148], [10.147, 2.132, 8.271], [2.148, 6.976, 12.8], [4.477, 3.306, 9.468], [3.798, 1.894, 8.988], [6.592, 9.404, 19.75], [1.602, 8.12, 11.797], [8.117, 7.525, 11.4], [9.327, 0.952, 22.417], [5.404, 9.788, 23.118], [10.139, 5.743, 20.626], [4.13, 2.646, 24.316], [5.603, 6.109, 22.805], [0.533, 0.825, 18.308], [0.194, 10.124, 20.466], [4.058, 4.038, 20.152], [7.861, 5.499, 19.519], [9.654, 7.861, 21.976], [8.053, 9.786, 20.368], [3.023, 7.672, 24.062], [3.001, 4.336, 14.843], [1.235, 4.322, 22.622], [5.497, 2.576, 22.775], [7.957, 0.909, 23.953], [0.565, 6.318, 22.605], [1.449, 7.143, 14.242], [2.177, 4.442, 19.528], [4.32, 0.668, 20.253], [2.783, 4.325, 23.925], [3.584, 9.626, 24.51], [9.113, 3.757, 22.16], [7.361, 6.909, 21.762], [0.164, 2.52, 22.882], [1.329, 2.691, 18.728], [6.202, 8.057, 23.607], [7.052, 5.896, 24.303], [3.989, 4.229, 22.28], [6.517, 4.294, 22.398], [2.287, 7.599, 18.626], [8.917, 9.43, 23.916], [1.328, 8.267, 23.152], [0.969, 6.073, 18.958], [5.234, 2.45, 20.702], [0.062, 7.633, 15.614], [9.078, 3.969, 20.157], [8.178, 7.531, 23.477], [5.899, 6.589, 14.042], [9.326, 2.579, 24.435], [4.684, 7.412, 18.427], [1.652, 2.655, 24.487], [1.753, 6.08, 24.366], [1.307, 0.663, 22.947], [8.486, 0.467, 17.728], [6.101, 6.017, 18.597], [9.321, 9.053, 15.196], [4.936, 5.97, 20.578], [10.414, 9.759, 22.354], [4.056, 7.699, 22.404], [10.238, 4.186, 18.396], [1.185, 9.363, 18.776], [6.34, 10.466, 24.693], [9.07, 4.933, 16.575], [1.181, 8.979, 16.74], [2.939, 9.668, 19.919], [5.431, 9.243, 20.943], [3.642, 7.652, 20.273], [9.222, 0.814, 19.538], [9.014, 6.247, 14.964], [8.089, 4.222, 23.8], [2.139, 5.604, 17.032], [6.62, 0.848, 22.389], [1.979, 6.729, 20.933], [7.973, 2.441, 19.499], [6.85, 2.661, 24.283], [9.482, 5.955, 23.813], [4.006, 0.85, 22.439], [4.208, 5.937, 24.324], [8.681, 7.291, 20.221], [2.882, 1.045, 24.086], [0.026, 2.437, 20.426], [10.194, 6.531, 17.294], [10.313, 7.97, 19.248], [7.05, 7.979, 19.082], [5.099, 4.314, 18.489], [3.322, 7.494, 16.573], [7.252, 7.732, 15.476], [9.874, 4.279, 13.293], [8.37, 3.127, 16.199], [6.85, 2.041, 17.473], [6.844, 2.64, 11.928], [3.073, 2.011, 19.498], [5.776, 0.064, 18.935], [5.214, 4.286, 14.892], [7.174, 5.817, 16.907], [2.978, 2.017, 12.928], [9.923, 0.716, 15.816]]}, "structure_after_r2SCAN": {"cell_angstrom": [10.5, 10.5, 30.0], "elements": "O O O Si O O O Si Si Si O O O O Si O O O O O O O O O O Si Si O O O Si Si O Si O O Si O O O Si Si Si O Si O O Si O O O O O O O O Si O Si O O Si Si O Si O Si Si O Si O O O Hf O O Hf O O Hf O O O Hf O O Hf Hf Hf O O Hf Hf O O O Hf Hf O O O O O O O Hf O Hf Hf Hf O O O O O O O Hf O O Hf O O Hf O Hf O O O Hf Hf O Hf O O O O O O O O Hf Hf O O O O O Pb Pb Pb O Pb Pb O O Pb O Pb Pb", "tags": "1001110110101101100000101001101011100010000010100111001000101100001101112212211111121222211122112122221221111212122211112211211111112121122221211111111111111111", "positions_angstrom": [[6.216, 8.714, 12.458], [8.244, 7.063, 5.307], [1.873, 1.411, 7.126], [2.197, 4.62, 10.902], [1.884, 5.327, 12.362], [2.468, 6.002, 10.14], [1.326, 9.439, 7.395], [7.444, 6.076, 11.116], [10.201, 2.851, 9.738], [7.905, 9.722, 8.602], [2.386, 2.819, 16.797], [9.821, 8.393, 6.585], [7.972, 4.844, 12.008], [9.884, 1.591, 13.361], [4.308, 3.884, 6.515], [0.636, 10.412, 11.639], [5.971, 3.138, 9.993], [9.495, 9.501, 8.932], [7.973, 9.884, 5.392], [5.726, 4.216, 5.792], [7.394, 2.097, 5.659], [3.8, 10.243, 7.62], [8.529, 10.142, 12.096], [7.485, 3.846, 7.709], [7.474, 5.895, 9.504], [7.238, 3.66, 6.096], [0.405, 1.994, 6.876], [1.054, 3.532, 10.451], [5.194, 2.661, 13.201], [1.698, 5.361, 7.862], [5.48, 7.233, 12.724], [2.68, 9.256, 8.243], [0.681, 4.287, 15.455], [2.04, 9.625, 11.398], [9.58, 1.779, 10.77], [7.784, 0.582, 7.722], [1.443, 4.853, 6.332], [3.001, 4.612, 5.821], [3.572, 3.786, 10.747], [8.394, 4.509, 5.317], [8.338, 4.94, 8.566], [3.43, 1.327, 7.516], [1.965, 6.646, 8.801], [0.536, 7.417, 8.858], [7.534, 9.001, 11.494], [4.382, 4.26, 8.119], [9.309, 4.166, 9.589], [0.031, 8.687, 7.988], [7.431, 8.528, 7.564], [2.367, 9.632, 9.796], [5.866, 6.338, 11.434], [3.2, 10.344, 12.238], [0.649, 3.451, 6.239], [0.347, 5.81, 5.528], [7.112, 9.6, 10.011], [4.195, 2.248, 6.428], [9.213, 5.822, 5.843], [9.158, 5.789, 7.47], [2.239, 4.21, 15.954], [9.852, 1.128, 5.995], [3.877, 7.212, 12.821], [9.797, 0.705, 12.027], [8.248, 0.815, 6.168], [3.086, 7.684, 8.183], [8.273, 8.459, 6.148], [10.147, 2.132, 8.271], [2.295, 6.927, 12.802], [4.507, 3.295, 9.448], [3.798, 1.894, 8.988], [7.109, 9.226, 19.717], [1.698, 8.069, 11.824], [8.224, 7.52, 11.403], [9.85, 0.766, 22.377], [5.926, 9.602, 23.077], [10.636, 5.561, 20.611], [4.653, 2.46, 24.275], [6.126, 5.923, 22.765], [1.028, 0.666, 18.276], [0.713, 9.978, 20.441], [4.558, 3.842, 20.112], [8.407, 5.318, 19.387], [10.168, 7.683, 21.939], [8.577, 9.599, 20.324], [3.546, 7.485, 24.021], [3.301, 4.279, 14.748], [1.758, 4.136, 22.582], [6.02, 2.389, 22.735], [8.48, 0.723, 23.913], [1.088, 6.132, 22.565], [1.709, 7.086, 14.286], [2.691, 4.27, 19.472], [4.828, 0.495, 20.215], [3.306, 4.138, 23.884], [4.107, 9.44, 24.47], [9.633, 3.568, 22.127], [7.89, 6.7, 21.715], [0.688, 2.334, 22.842], [1.841, 2.524, 18.673], [6.725, 7.871, 23.566], [7.574, 5.71, 24.262], [4.512, 4.043, 22.239], [7.04, 4.108, 22.358], [2.783, 7.427, 18.597], [9.44, 9.244, 23.875], [1.852, 8.08, 23.112], [1.466, 5.906, 18.93], [5.742, 2.262, 20.666], [0.381, 7.555, 15.687], [9.593, 3.796, 20.127], [8.701, 7.344, 23.436], [6.011, 6.53, 14.083], [9.849, 2.392, 24.394], [5.162, 7.225, 18.352], [2.175, 2.468, 24.447], [2.276, 5.894, 24.326], [1.83, 0.477, 22.906], [8.97, 0.329, 17.71], [6.574, 5.839, 18.571], [9.655, 8.984, 15.297], [5.445, 5.784, 20.534], [10.937, 9.573, 22.313], [4.58, 7.513, 22.363], [10.744, 4.01, 18.371], [1.7, 9.204, 18.78], [6.864, 10.28, 24.652], [9.456, 4.814, 16.636], [1.622, 8.809, 16.756], [3.465, 9.486, 19.899], [5.962, 9.06, 20.913], [4.154, 7.466, 20.222], [9.727, 0.657, 19.512], [9.371, 6.136, 15.001], [8.612, 4.036, 23.76], [2.505, 5.469, 16.989], [7.143, 0.661, 22.348], [2.5, 6.541, 20.897], [8.472, 2.272, 19.491], [7.374, 2.475, 24.243], [10.004, 5.769, 23.772], [4.53, 0.663, 22.399], [4.731, 5.751, 24.284], [9.197, 7.115, 20.176], [3.405, 0.859, 24.045], [0.549, 2.277, 20.389], [10.56, 6.401, 17.352], [10.858, 7.81, 19.287], [7.545, 7.796, 19.051], [5.608, 4.112, 18.464], [3.711, 7.35, 16.483], [7.582, 7.582, 15.428], [10.018, 4.108, 13.362], [8.814, 2.99, 16.239], [7.283, 1.898, 17.483], [6.98, 2.62, 11.804], [3.587, 1.836, 19.441], [6.293, -0.117, 18.905], [5.484, 4.153, 14.823], [7.528, 5.669, 16.834], [3.143, 1.986, 12.844], [10.349, 0.621, 15.84]]}, "run_times": ["melt and quench of 2 cells with the learned potential PET-MAD, 64 runs (160 atoms): 1,930 to 5,071 s each on 4 vCPUs (AMD EPYC, Intel Xeon).", "r²SCAN relaxation, 128 runs (160 atoms): 90 to 915 s each on 16 vCPUs (AMD EPYC, Intel Xeon).", "HSE06 single point, 4 runs (160 atoms): 415 to 471 s each on 16 vCPUs (AMD EPYC)."]}